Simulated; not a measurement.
{"material": "amorphous SiO₂/largely crystalline HfO₂ with an oxide layer of 75% Te and 25% Ga", "family": "dipole layers between amorphous silica and largely crystalline hafnia", "design": {"dopant": "Ga", "codopant": "Te", "share": 75}, "added_cations_1e14_per_cm2": {"Ga": 1.81, "Te": 5.44}, "method": "Learned potentials made this structure. NEP89 quenched the two films, and PET-MAD relaxed them, and then, with every mass set to 25 u, melted the middle of the stack at 5000 K, held it at 3200 K for 4.5 ps, cooled it to 1400 K in 9 ps and then to 100 K, and relaxed it. r²SCAN at 500 eV (PAW, Γ point, dipole correction) then relaxed it for up to 12 steps, towards 0.12 eV/Å. Atoms tagged 0 stayed where the potentials put them, and those tagged 2 moved as one body. The undoped stacks' and crystalline oxides' values were calculated beforehand in the DFT code, with the same PAW files. A threshold shift is the vacuum step of a blank, which is the same stack with a layer of HfO₂, less this stack's.", "check_against_measurements": "This method missed its check: for six elements, differences between mean shifts were 0.32 V off, where 0.25 was allowed and predicting no change gives 0.44. That supports a large change's direction, and not its size. The other quantities are unchecked. No measured shift was compared for Ga. No measured shift was compared for Te.", "limits": "There is no silicon channel, gate metal or fixed charge, and the layer was put at the interface by hand. The potentials have no explicit long-range electrostatics. PET-MAD's energies favour large dipoles more than r²SCAN's do, so it probably exaggerates differences between layers. The slab's free faces can set its gap. The melt's height is fixed by an assumed volume for each oxide, which the added thickness mostly repeats.", "note": "This is one small glass. Its step scatters from glass to glass by 0.6 to 1.2 V, depending on the layer, so only the mean of many is a prediction. A state's shares are as the DFT code divides it among the atoms, and another division would give other shares.", "zero_of_the_shifts": "The blank only adds HfO₂ to HfO₂, which should shift nothing, yet its vacuum step lies 0.26 ± 0.05 V from that of the stack with no layer, for an unknown cause. So the zero of these shifts is unsure by about that much, and those from the blank were mostly more negative than the measured ones.", "threshold_shift_of_all_cells_V": {"mean": -0.64, "standard_error": 0.068, "cells": 127, "mean_from_the_stack_with_no_layer": -0.374}, "r2SCAN": {"vacuum_step_hafnia_less_silica_eV": -1.703, "slab_gap_eV": 3.542, "highest_filled_state_shares": {"Si": 0.0, "O": 0.94, "Hf": 0.05, "Te": 0.0, "Ga": 0.0}, "lowest_empty_state_shares": {"Si": 0.02, "O": 0.45, "Hf": 0.02, "Te": 0.52, "Ga": 0.0}, "threshold_shift_V": -0.075, "largest_force_left_eV_per_angstrom": 0.11, "dopants": {"Ga": {"effective_coordination_number": 4.26, "oxygen_bond_angstrom": 1.887, "share_of_its_oxygens_on_Si": 0.44, "share_of_its_oxygens_on_Hf": 0.56}, "Te": {"effective_coordination_number": 3.09, "oxygen_bond_angstrom": 1.908, "share_of_its_oxygens_on_Si": 0.33, "share_of_its_oxygens_on_Hf": 0.27}}, "Si_O_Si_bridges": 41, "oxygens_on_one_Si": 14, "O_O_bonds": 0}, "structure_from_the_learned_potentials": {"cell_angstrom": [10.5, 10.5, 30.0], "elements": "Si O O Si O O O O O O O O O O Si O O O O Si O Si O Si O O O Si O O Si O Si Si O O O O O Si O O Si Si Si Si Si O O O O O O Si Si O O O Si Si Si Si O O O O O O Si Si O O O O O Hf O O Hf Hf O O O Hf Hf O Hf O Hf O O Hf O O O O O O O O O O Hf Hf O Hf O Hf Hf Hf O O Hf O O O O O O O O Hf O O O O O O Hf O O Hf O Hf Hf O Hf O Hf Hf Hf O O O Te O Te O O O O O O Te O Te Te O O Te Ga O O O Ga O O", "tags": "01100000110010110111111101010010011001101110101111100110110000110000011012222112121222122211122222122121112111112111221112112121122211112221212211111111111111111111111", "positions_angstrom": [[5.218, 5.362, 8.095], [5.07, 0.548, 16.15], [9.193, 5.845, 10.31], [4.324, 3.213, 6.206], [1.137, 1.319, 6.021], [6.629, 0.207, 6.224], [0.399, 10.289, 8.176], [4.559, 6.758, 7.536], [2.632, 4.504, 9.851], [0.473, 9.128, 16.573], [2.836, 3.386, 5.564], [2.194, 7.564, 6.751], [5.954, 8.803, 9.843], [7.838, 1.337, 8.341], [1.6, 3.321, 9.424], [0.098, 3.822, 9.629], [4.456, 1.588, 6.334], [8.782, 9.095, 9.56], [2.791, 0.699, 12.642], [7.576, 0.969, 12.141], [5.264, 5.133, 9.673], [4.635, 9.696, 9.501], [5.992, 2.25, 9.843], [5.058, 1.751, 11.062], [0.028, 6.51, 5.603], [7.461, 7.434, 11.274], [10.154, 7.907, 7.757], [8.562, 6.345, 11.737], [5.563, 3.87, 5.33], [4.366, 4.037, 7.628], [8.972, 0.253, 14.743], [4.326, 9.26, 6.383], [7.028, 4.199, 6.031], [9.338, 4.721, 9.176], [4.349, 0.32, 10.674], [3.38, 8.829, 8.748], [7.637, 2.713, 6.24], [3.681, 8.491, 12.172], [6.973, 2.4, 17.696], [1.472, 2.885, 6.3], [1.312, 9.178, 13.105], [3.637, 9.548, 14.496], [2.872, 9.616, 13.084], [0.607, 7.782, 6.433], [3.544, 6.907, 12.647], [0.201, 0.11, 6.554], [7.464, 8.836, 10.495], [4.148, 5.753, 11.694], [7.461, 9.942, 11.684], [9.394, 9.263, 14.219], [8.844, 7.475, 16.086], [1.792, 2.91, 7.892], [9.182, 0.542, 6.243], [4.052, 4.576, 10.615], [7.574, 2.298, 9.584], [9.522, 5.233, 7.653], [8.319, 1.798, 10.948], [1.834, 1.992, 10.334], [10.381, 8.952, 8.989], [7.81, 1.194, 6.739], [5.103, 0.162, 6.776], [3.623, 8.076, 7.322], [8.034, 3.783, 9.248], [8.457, 1.125, 13.471], [5.194, 0.178, 8.383], [0.514, 9.245, 5.719], [6.644, 5.122, 7.326], [0.252, 3.848, 5.827], [9.777, 5.136, 6.065], [3.716, 10.171, 15.993], [1.978, 6.608, 12.715], [8.309, 4.967, 5.344], [3.606, 10.109, 20.89], [5.402, 8.457, 22.846], [5.404, 5.738, 22.661], [1.906, 6.993, 24.243], [1.905, 5.739, 22.661], [5.227, 4.126, 15.286], [0.274, 3.185, 19.3], [5.4, 1.737, 24.235], [1.776, 4.708, 19.008], [3.651, 0.444, 24.599], [6.55, 8.229, 17.204], [7.152, 9.575, 23.132], [0.153, 4.33, 23.149], [1.9, 3.212, 22.853], [5.544, 0.776, 20.627], [7.149, 2.885, 24.669], [8.899, 1.738, 24.237], [8.902, 3.216, 22.856], [7.174, 9.719, 20.994], [3.594, 3.656, 19.145], [8.888, 4.139, 19.125], [7.151, 8.139, 24.665], [1.896, 0.489, 22.648], [8.906, 5.744, 22.667], [8.899, 0.49, 22.648], [1.904, 8.46, 22.845], [10.087, 1.232, 18.662], [0.15, 2.884, 24.67], [5.401, 0.487, 22.647], [7.114, 4.564, 21.071], [3.652, 4.327, 23.142], [3.54, 8.984, 19.01], [0.188, 4.474, 21.046], [5.562, 5.863, 20.515], [3.654, 8.141, 24.664], [1.647, 6.042, 20.502], [8.979, 5.62, 20.557], [1.623, 0.596, 20.561], [10.465, 1.902, 20.916], [7.737, 10.423, 15.733], [5.403, 6.991, 24.244], [7.482, 6.832, 19.94], [7.315, 1.818, 20.342], [4.598, 2.358, 20.245], [7.149, 0.443, 24.604], [3.656, 5.696, 24.616], [0.071, 9.82, 20.987], [9.759, 7.054, 12.56], [6.05, 1.525, 12.35], [3.653, 9.576, 23.128], [5.566, 4.57, 19.005], [1.923, 10.225, 18.754], [7.153, 5.696, 24.622], [2.127, 2.284, 19.593], [8.903, 8.462, 22.854], [5.462, 10.227, 18.868], [6.717, 0.574, 17.334], [5.403, 3.212, 22.85], [0.16, 5.697, 24.625], [1.899, 1.737, 24.236], [0.382, 5.754, 16.278], [8.99, 0.532, 20.372], [6.916, 8.58, 19.239], [10.136, 1.032, 15.49], [0.154, 9.578, 23.13], [0.148, 0.443, 24.605], [8.905, 6.994, 24.25], [0.744, 0.584, 17.123], [7.152, 4.33, 23.147], [1.124, 2.949, 12.976], [3.65, 2.885, 24.665], [0.157, 8.14, 24.663], [0.518, 4.055, 15.588], [4.594, 6.696, 13.923], [0.014, 7.95, 15.196], [0.778, 8.519, 10.244], [2.503, 0.764, 16.147], [5.124, 7.732, 19.782], [10.384, 6.918, 20.259], [2.541, 7.474, 19.597], [7.77, 5.295, 12.674], [1.066, 1.426, 12.027], [2.436, 4.185, 15.255], [5.932, 5.214, 13.76], [7.124, 8.002, 15.448], [3.667, 8.958, 17.032], [8.113, 10.103, 18.625], [3.82, 2.832, 15.454], [7.119, 3.401, 19.243], [0.707, 2.932, 17.154], [4.228, 3.126, 11.358], [6.865, 6.068, 15.193], [0.791, 7.797, 11.932], [3.683, 4.98, 20.881], [3.849, 2.997, 17.29]]}, "structure_after_r2SCAN": {"cell_angstrom": [10.5, 10.5, 30.0], "elements": "Si O O Si O O O O O O O O O O Si O O O O Si O Si O Si O O O Si O O Si O Si Si O O O O O Si O O Si Si Si Si Si O O O O O O Si Si O O O Si Si Si Si O O O O O O Si Si O O O O O Hf O O Hf Hf O O O Hf Hf O Hf O Hf O O Hf O O O O O O O O O O Hf Hf O Hf O Hf Hf Hf O O Hf O O O O O O O O Hf O O O O O O Hf O O Hf O Hf Hf O Hf O Hf Hf Hf O O O Te O Te O O O O O O Te O Te Te O O Te Ga O O O Ga O O", "tags": "01100000110010110111111101010010011001101110101111100110110000110000011012222112121222122211122222122121112111112111221112112121122211112221212211111111111111111111111", "positions_angstrom": [[5.218, 5.362, 8.095], [4.82, 0.639, 16.175], [9.14, 5.824, 10.346], [4.324, 3.213, 6.206], [1.137, 1.319, 6.021], [6.629, 0.207, 6.224], [0.399, 10.289, 8.176], [4.559, 6.758, 7.536], [2.601, 4.548, 9.816], [0.236, 9.277, 16.644], [2.836, 3.386, 5.564], [2.194, 7.564, 6.751], [5.929, 8.858, 9.876], [7.838, 1.337, 8.341], [1.577, 3.348, 9.416], [0.07, 3.834, 9.625], [4.456, 1.588, 6.334], [8.776, 9.119, 9.549], [2.725, 0.759, 12.655], [7.499, 1.008, 12.121], [5.24, 5.168, 9.679], [4.604, 9.722, 9.501], [5.944, 2.274, 9.802], [4.99, 1.79, 11.015], [0.028, 6.51, 5.603], [7.433, 7.469, 11.243], [10.154, 7.907, 7.757], [8.49, 6.37, 11.755], [5.563, 3.87, 5.33], [4.366, 4.037, 7.628], [8.763, 0.359, 14.785], [4.326, 9.26, 6.383], [7.028, 4.199, 6.031], [9.307, 4.733, 9.18], [4.252, 0.374, 10.625], [3.38, 8.829, 8.748], [7.637, 2.713, 6.24], [3.597, 8.58, 12.199], [6.654, 2.54, 17.718], [1.472, 2.885, 6.3], [1.164, 9.276, 13.056], [3.406, 9.584, 14.557], [2.733, 9.673, 13.1], [0.607, 7.782, 6.433], [3.485, 6.985, 12.642], [0.201, 0.11, 6.554], [7.455, 8.876, 10.486], [4.044, 5.818, 11.677], [7.477, 9.974, 11.683], [9.207, 9.365, 14.269], [8.639, 7.663, 16.179], [1.792, 2.91, 7.892], [9.182, 0.542, 6.243], [4.008, 4.631, 10.604], [7.532, 2.318, 9.562], [9.522, 5.233, 7.653], [8.252, 1.847, 10.947], [1.807, 2.055, 10.377], [10.381, 8.952, 8.989], [7.81, 1.194, 6.739], [5.103, 0.162, 6.776], [3.623, 8.076, 7.322], [8.002, 3.796, 9.216], [8.301, 1.218, 13.491], [5.194, 0.178, 8.383], [0.514, 9.245, 5.719], [6.644, 5.122, 7.326], [0.252, 3.848, 5.827], [9.777, 5.136, 6.065], [3.457, 10.271, 16.03], [1.926, 6.704, 12.807], [8.309, 4.967, 5.344], [3.268, 10.248, 20.941], [5.042, 8.62, 22.891], [5.044, 5.901, 22.707], [1.546, 7.156, 24.289], [1.545, 5.902, 22.707], [4.932, 4.345, 15.395], [-0.075, 3.339, 19.324], [5.04, 1.9, 24.28], [1.434, 4.858, 19.035], [3.291, 0.607, 24.645], [6.304, 8.289, 17.245], [6.792, 9.738, 23.177], [-0.207, 4.493, 23.194], [1.54, 3.375, 22.898], [5.194, 0.911, 20.67], [6.789, 3.047, 24.714], [8.539, 1.9, 24.283], [8.542, 3.378, 22.902], [6.826, 9.868, 21.038], [3.246, 3.791, 19.187], [8.535, 4.282, 19.16], [6.792, 8.302, 24.711], [1.536, 0.652, 22.694], [8.546, 5.906, 22.713], [8.539, 0.653, 22.694], [1.544, 8.622, 22.89], [9.775, 1.365, 18.696], [-0.21, 3.047, 24.716], [5.041, 0.649, 22.693], [6.757, 4.699, 21.115], [3.292, 4.49, 23.187], [3.218, 9.118, 19.069], [-0.164, 4.615, 21.087], [5.206, 6.007, 20.57], [3.294, 8.304, 24.71], [1.294, 6.18, 20.538], [8.627, 5.76, 20.602], [1.274, 0.749, 20.607], [10.105, 2.061, 20.943], [7.511, 10.554, 15.768], [5.043, 7.154, 24.29], [7.123, 7.0, 20.078], [6.958, 1.965, 20.368], [4.232, 2.478, 20.282], [6.789, 0.606, 24.65], [3.296, 5.859, 24.662], [-0.281, 9.983, 21.029], [9.685, 7.069, 12.591], [5.962, 1.525, 12.302], [3.293, 9.738, 23.173], [5.22, 4.711, 19.057], [1.618, 10.377, 18.815], [6.793, 5.859, 24.667], [1.77, 2.433, 19.626], [8.543, 8.625, 22.899], [5.156, 10.364, 18.901], [6.449, 0.709, 17.358], [5.043, 3.374, 22.895], [-0.2, 5.86, 24.67], [1.539, 1.9, 24.282], [0.057, 5.844, 16.215], [8.647, 0.689, 20.404], [6.581, 8.719, 19.293], [9.918, 1.156, 15.526], [-0.206, 9.74, 23.175], [-0.212, 0.605, 24.65], [8.545, 7.157, 24.295], [0.499, 0.735, 17.188], [6.792, 4.492, 23.192], [1.227, 3.087, 13.028], [3.29, 3.048, 24.711], [-0.203, 8.303, 24.709], [0.274, 4.145, 15.589], [4.591, 6.785, 13.874], [-0.197, 8.094, 15.281], [0.759, 8.482, 10.241], [2.25, 0.871, 16.167], [4.788, 7.862, 19.804], [10.034, 7.048, 20.291], [2.208, 7.616, 19.667], [7.63, 5.387, 12.714], [1.05, 1.573, 12.087], [2.19, 4.35, 15.413], [5.833, 5.262, 13.836], [6.917, 8.083, 15.512], [3.379, 9.081, 17.099], [7.792, 10.233, 18.667], [3.574, 3.014, 15.517], [6.768, 3.543, 19.269], [0.414, 3.066, 17.183], [4.192, 3.181, 11.339], [6.76, 6.144, 15.252], [0.708, 7.826, 11.961], [3.33, 5.106, 20.925], [3.589, 3.089, 17.356]]}, "run_times": ["melt and quench of 2 cells with the learned potential PET-MAD, 64 runs (167 atoms): 2,304 to 5,700 s each on 4 vCPUs (AMD EPYC, Intel Xeon).", "r²SCAN relaxation, 128 runs (167 atoms): 124 to 1,288 s each on 16 vCPUs (AMD EPYC, Intel Xeon).", "HSE06 single point, 3 runs (167 atoms): 437 to 602 s each on 16 vCPUs (AMD EPYC)."]}